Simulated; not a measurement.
{"formula": "Mg12RhCu6", "space_group": "Im-3", "property": "orbital make-up of the electronic states", "method": {"name": "r²SCAN, with Löwdin's projections of the states", "program": "our DFT code", "known_error": "In our tests on 61 crystals, our DFT code and VASP agreed within 0.05 eV on a centre and 1 point on a share nine times in ten, but another choice of orbitals often changes a share by 10 to 60% of itself, and typically moves a centre by 0.1 eV, or by 0.3 for an early metal's d and 0.7 for a metal's p."}, "notes": ["Our DFT code projects the states on free atoms' orbitals, made orthogonal by Löwdin's method, and our own script averages over energy, so counts and shares are approximate.", "A shell's centre is the mean energy of the middle 80% of its filled states, over all its element's atoms, and its marks are the means around their 10% and 90% points. Its count includes its share of the bonds, so a formally empty shell has one too.", "Energies are from the Fermi level, and states are counted down to −12 eV. A shell may have gaps between its marks, so its centre is a mean and needn't be a level. Weight in a distant band can pull a mark far out, and the centre too.", "Densities of states are of both spins, and are converged to about 5%, except beside narrow peaks and in dips. Those at the Fermi level are averaged over about 0.1 eV, so beside a steep edge they take in its tail."], "caution": "Some of these results are doubtful; see the notes after them.", "values": {"filled_shells": {"Rh 4d": {"electrons_per_atom": 9.0, "centre_eV": -2.16, "lower_mark_eV": -3.0, "upper_mark_eV": -1.0}, "Cu 3d": {"electrons_per_atom": 9.9, "centre_eV": -3.25, "lower_mark_eV": -3.9, "upper_mark_eV": -2.6}}, "states_at_the_fermi_level_per_eV_per_atom": 0.25, "mean_states_per_eV_per_atom_in_ranges_from_the_fermi_level": {"−1.5 to 0 eV": 0.36, "−0.3 to 0 eV": 0.31, "0 to 0.3 eV": 0.26, "0 to 1.5 eV": 0.3}, "shares_at_the_fermi_level_percent": {"Rh 4d": 6, "Cu 3d": 5, "the rest": 89}, "states_at_the_fermi_level_per_eV_per_atom_of_its_element": {"Rh 4d": 0.28, "Cu 3d": 0.042}}, "structure": {"cell": {"a": 8.706}, "sites": [["Mg", "24g", 0, 0.1773, 0.2769], ["Rh", "2a", 0, 0, 0], ["Cu", "12e", 0.1374, 0, 0.5]], "relaxed_in": "r²SCAN", "starting_structure": "a calculated one from the Alexandria database"}, "ground_state": {"method": "r²SCAN", "program": "our DFT code", "energy_above_hull_meV_per_atom": 80, "magnetic_order": "none"}, "notes_on_the_results": {"notes": ["Within 1.5 eV of the Fermi level the density of states, per eV and atom and averaged over about 0.1 eV, is highest (0.48) at −0.65 eV. It stays above half of that from −1.28 to +0.53 eV. Within 1.5 eV of the Fermi level it is lowest (0.18) at −1.40 eV.", "The rest of the states lies in shells that aren't named, such as most elements' outer s, or in no orbital, as between the atoms. At the Fermi level it is so large that the named shells are a poor description. Most metals' empty p shells aren't projected on, so their neighbours' counts and shares take in part of that weight."]}, "run_times": {"this_property": ["Our DFT code, r²SCAN single point with density of states (19 atoms, 6×6×6 k-mesh, 11×11×11 k-mesh for the density of states): 24 s on 16 vCPUs (Intel Xeon)."]}}